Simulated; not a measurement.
{"formula": "Pt2Si", "space_group": "P-62m", "property": "plasma frequency and Fermi velocity", "method": {"name": "r²SCAN", "program": "The DFT code and BoltzTraP2 26.3.1", "known_error": "In our tests on 28 metals, its plasma frequencies missed the measured ones by 13% in the median and were mostly too high, most of all in the magnets Fe and FeSn, at 1.7 and 2.6 times the measured."}, "notes": ["BoltzTraP2 interpolated the bands from 312 irreducible k-points. The sums over the Fermi surface are at 300 K, without spin–orbit coupling. The plasma frequency is Drude's, unscreened. All electrons are taken to have one mean free path λ, which isn't calculated. Correlations that make electrons heavier are left out.", "The remaining notes are on the crystal's structure and ground state.", "A real form can lie above another if it is made at high pressure or temperature. DFT can also misrank two forms, as r²SCAN puts rutile above anatase, and hcp Co above bcc."], "values": {"plasma_frequency_eV": 3.95, "rms_fermi_velocity_1e5_m_per_s": 6.98, "resistivity_times_mean_free_path_1e-16_ohm_m2": 22.5, "lowest_plasma_frequency_eV": 3.62, "highest_plasma_frequency_eV": 4.54, "resistivity_times_mean_free_path_along_best_axis_1e-16_ohm_m2": 16.7, "resistivity_times_mean_free_path_along_worst_axis_1e-16_ohm_m2": 27.3}, "structure": {"cell": {"a": 6.474, "c": 3.612}, "sites": [["Pt", "3f", 0.3813, 0, 0], ["Pt", "3g", 0.7238, 0, 0.5], ["Si", "1a", 0, 0, 0], ["Si", "2d", "1/3", "2/3", 0.5]], "relaxed_in": "r²SCAN", "starting_structure": "a calculated one from the Materials Project"}, "ground_state": {"method": "r²SCAN", "program": "dft", "energy_above_hull_meV_per_atom": 122, "magnetic_order": "none"}, "notes_on_the_results": {"notes": ["The plasma frequency is 3.62 eV in the ab plane and 4.54 along c, with a root mean square of 3.95.", "The resistivity times λ is 27.3 × 10⁻¹⁶ Ω m² in the ab plane and 16.7 along c, with a harmonic mean of 22.5.", "The remaining notes are on the crystal's structure and ground state.", "The crystal lies 122 meV per atom above another structure of this formula, a measured one (COD 1539010) in space group I4/mmm."]}, "run_times": {"this_property": ["r²SCAN single point with band energies, 2 runs (9 atoms, 396 k-points): 34 s (bands at 56 k-points) and 53 s (bands at 140 k-points) on 4 vCPUs (AMD EPYC).", "r²SCAN single point with band energies, 3 runs (9 atoms, 396 k-points): from 14 s to 18 s (both of those: bands at 320 k-points) on 16 vCPUs (AMD EPYC), summing to 47 s.", "BoltzTraP2, band interpolation and Boltzmann transport, 3 runs (9 atoms, 4 bands): from 5 s (56 irreducible k-points) to 6 s (312 irreducible k-points) on 4 vCPUs (Intel Xeon), summing to 16 s.", "Together these used 19 vCPU-minutes."]}}